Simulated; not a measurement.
{"formula": "K2Co(HPO3)2·2H2O", "space_group": "C2/m", "property": "phonon spectrum", "method": {"name": "harmonic phonons by finite displacements in r²SCAN+U", "program": "The DFT code for the forces and phonopy 4.13 for the interpolation, with our own scripts for the force constants and sums", "known_error": "In our tests of r²SCAN on magnetic insulators, mostly with a U, the highest optical frequency at Γ, without any longitudinal shift, was typically 1% from the measured one and at worst 35% (17 crystals), and the entropy, which lacks the spins' part, up to 22% too low (4)."}, "notes": ["The force constants are from frozen waves at 8 distinct wavevectors, on a superlattice that is at least 10 Å across.", "Its magnetic state has less symmetry than its space group, as has any distortion that comes with it, which can split modes, and where it makes two kinds of one named point, the softer is listed.", "The LO–TO splitting is from Born charges and ε∞ found by perturbation theory with PBEsol+U, on the crystal as relaxed in PBEsol+U, with a U of 3.32 eV on Co, so the longitudinal modes and the highest frequency are less sure than the rest.", "The optical frequencies at Γ are without the shift of the longitudinal modes.", "The sums over the modes are given whether or not the crystal survives to each temperature, and leave out anharmonicity, thermal expansion and the spins' part.", "An instability between the calculated wavevectors could be missed, as could a weak one to a uniform strain.", "The Debye temperature is that of a Debye spectrum with the same mean frequency, and can lie far from the usual one, which rests on the sound waves.", "The dispersion's lines are in the reciprocal axes of the conventional cell, and run from Γ up to the wave that doubles the primitive cell. A point with * is interpolated, which is least sure for the lowest branches, and can make a real mode imaginary. At ζ = 0 the longitudinal modes have their shift for that direction. The moments make some equivalent directions unlike. Each line is only one of those, and its indices don't say which.", "Wavevectors q are in the reciprocal axes of the conventional cell.", "The remaining notes are on the crystal's structure and ground state.", "In our tests on oxides, the gap in r²SCAN with a U missed measured ones by 0.5 eV on average, and was about as often too wide as too narrow.", "r²SCAN+U can choose the wrong magnetic order, or give one to a crystal that really has none."], "caution": "Some of these results are doubtful; see the notes after them.", "values": {"has_imaginary_modes": null, "highest_frequency_cm-1": 3548, "optical_frequencies_at_gamma_cm-1": [64, 78, 83, 91, 114, 120, 125, 126, 129, 155, 159, 160, 177, 181, 188, 198, 215, 218, 222, 238, 281, 297, 305, 317, 436, 451, 483, 484, 551, 580, 583, 591, 731, 791, 846, 872, 984, 992, 1028, 1029, 1032, 1036, 1066, 1083, 1100, 1114, 1611, 1612, 2349, 2355, 3462, 3468, 3496, 3497], "highest_longitudinal_frequency_at_gamma_cm-1": 3541, "frequencies_at_zone_boundary_cm-1": {"q = (0, 0, 1/2)": [20, 41, 66, 73, 76, 84, 94, 114, 124, 130, 131, 142, 143, 145, 161, 177, 189, 196, 198, 216, 219, 224, 228, 288, 295, 304, 345, 439, 449, 480, 491, 567, 572, 581, 594, 749, 795, 848, 869, 989, 993, 1029, 1029, 1032, 1035, 1066, 1082, 1125, 1131, 1612, 1616, 2355, 2356, 3462, 3470, 3496, 3498], "q = (1, 0, 1/2)": [27, 43, 73, 78, 86, 96, 105, 116, 121, 126, 126, 139, 146, 150, 153, 181, 186, 196, 197, 211, 219, 220, 221, 285, 300, 306, 337, 438, 450, 476, 491, 562, 581, 582, 594, 756, 795, 849, 869, 987, 992, 1027, 1031, 1032, 1036, 1064, 1084, 1105, 1152, 1607, 1617, 2352, 2356, 3464, 3470, 3496, 3497], "q = (1, 0, 0)": [32, 41, 44, 72, 79, 96, 99, 115, 116, 120, 129, 136, 144, 152, 161, 173, 175, 196, 207, 212, 213, 220, 249, 280, 297, 306, 317, 436, 452, 479, 491, 572, 584, 591, 591, 737, 791, 846, 871, 992, 999, 1029, 1031, 1032, 1036, 1064, 1086, 1109, 1120, 1609, 1617, 2354, 2363, 3468, 3469, 3496, 3498], "q = (1/2, 1/2, 0)": [46, 66, 79, 84, 94, 96, 115, 121, 123, 143, 149, 150, 157, 162, 176, 178, 195, 202, 203, 207, 218, 227, 259, 266, 296, 318, 343, 454, 466, 474, 478, 545, 560, 609, 626, 714, 799, 841, 885, 981, 983, 1028, 1029, 1036, 1037, 1092, 1099, 1108, 1156, 1603, 1609, 2351, 2352, 3439, 3454, 3534, 3545], "q = (1/2, 1/2, 1/2)": [64, 82, 84, 95, 96, 103, 120, 122, 133, 137, 142, 147, 150, 166, 175, 179, 188, 195, 208, 208, 224, 224, 227, 267, 318, 330, 334, 457, 466, 472, 477, 544, 562, 601, 626, 709, 816, 842, 874, 983, 983, 1028, 1029, 1036, 1037, 1090, 1105, 1109, 1157, 1603, 1609, 2350, 2352, 3443, 3449, 3535, 3541]}, "dispersion_cm-1": {"(ζ, 0, 0)": {"ζ = 0": [0, 0, 0, 64, 78, 83, 91, 114, 120, 125, 126, 129, 155, 159, 160, 181, 184, 197, 198, 215, 222, 226, 238, 293, 298, 305, 317, 436, 451, 483, 485, 579, 580, 588, 591, 738, 791, 846, 872, 992, 997, 1028, 1032, 1032, 1036, 1066, 1083, 1102, 1114, 1611, 1615, 2355, 2361, 3468, 3469, 3496, 3498], "ζ = 1/2*": [17, 28, 59, 69, 74, 78, 98, 111, 114, 124, 130, 138, 139, 160, 162, 175, 182, 197, 201, 213, 219, 221, 244, 287, 297, 305, 317, 436, 452, 481, 489, 575, 583, 589, 591, 737, 791, 846, 871, 991, 999, 1028, 1030, 1033, 1038, 1065, 1085, 1105, 1117, 1610, 1616, 2354, 2362, 3468, 3469, 3496, 3498], "ζ = 1": [32, 41, 44, 72, 79, 96, 99, 115, 116, 120, 129, 136, 144, 152, 161, 173, 175, 196, 207, 212, 213, 220, 249, 280, 297, 306, 317, 436, 452, 479, 491, 572, 584, 591, 591, 737, 791, 846, 871, 992, 999, 1029, 1031, 1032, 1036, 1064, 1086, 1109, 1120, 1609, 1617, 2354, 2363, 3468, 3469, 3496, 3498]}, "(0, ζ, 0)": {"ζ = 0": [0, 0, 0, 64, 78, 91, 96, 114, 125, 125, 126, 129, 155, 159, 176, 177, 181, 188, 215, 218, 222, 236, 238, 281, 297, 317, 317, 436, 471, 483, 484, 551, 580, 591, 620, 731, 791, 846, 880, 984, 992, 1028, 1029, 1032, 1037, 1066, 1100, 1114, 1153, 1611, 1612, 2349, 2355, 3463, 3468, 3496, 3541], "ζ = 1/2*": [46, 64, 81, 82, 90, 95, 117, 123, 129, 141, 143, 154, 156, 161, 175, 180, 195, 199, 203, 206, 216, 230, 259, 267, 296, 318, 343, 454, 466, 474, 479, 544, 561, 609, 626, 714, 799, 841, 885, 981, 984, 1027, 1029, 1036, 1037, 1092, 1102, 1104, 1158, 1603, 1609, 2350, 2353, 3440, 3454, 3534, 3546], "ζ = 1": [32, 41, 44, 72, 79, 96, 99, 115, 116, 120, 129, 136, 144, 152, 161, 173, 175, 196, 207, 212, 213, 220, 249, 280, 297, 306, 317, 436, 452, 479, 491, 572, 584, 591, 591, 737, 791, 846, 871, 992, 999, 1029, 1031, 1032, 1036, 1064, 1086, 1109, 1120, 1609, 1617, 2354, 2363, 3468, 3469, 3496, 3498]}, "(0, 0, ζ)": {"ζ = 0": [0, 0, 0, 64, 78, 83, 91, 114, 120, 126, 129, 129, 156, 159, 160, 177, 181, 198, 215, 216, 218, 222, 238, 285, 305, 316, 317, 436, 451, 483, 489, 559, 580, 584, 591, 749, 791, 846, 872, 988, 992, 1028, 1029, 1032, 1036, 1066, 1083, 1114, 1137, 1611, 1616, 2355, 2355, 3463, 3468, 3496, 3497], "ζ = 1/4*": [14, 26, 52, 69, 77, 80, 91, 117, 117, 129, 132, 134, 151, 155, 159, 177, 184, 197, 204, 217, 219, 222, 237, 286, 300, 305, 337, 437, 450, 482, 490, 562, 577, 582, 593, 749, 793, 847, 870, 989, 992, 1028, 1030, 1030, 1037, 1066, 1083, 1119, 1135, 1611, 1616, 2355, 2356, 3463, 3469, 3496, 3497], "ζ = 1/2": [20, 41, 66, 73, 76, 84, 94, 114, 124, 130, 131, 142, 143, 145, 161, 177, 189, 196, 198, 216, 219, 224, 228, 288, 295, 304, 345, 439, 449, 480, 491, 567, 572, 581, 594, 749, 795, 848, 869, 989, 993, 1029, 1029, 1032, 1035, 1066, 1082, 1125, 1131, 1612, 1616, 2355, 2356, 3462, 3470, 3496, 3498]}}, "density_of_states": {"bin_width_cm-1": 200, "percent_of_modes": [31, 16, 12, 5, 8, 14, 0, 0, 4, 0, 0, 4, 0, 0, 0, 0, 0, 7]}, "mean_frequency_cm-1": 779, "mean_frequency_by_element_cm-1": {"K": 125, "Co": 201, "H": 1607, "P": 580, "O": 444}, "debye_temperature_of_the_mean_frequency_K": 1495, "widest_gap_cm-1": 1076, "branch_groups": [{"branches": 23, "range_cm-1": [0, 259], "kinetic_energy_percent": {"O": 52, "K": 26}}, {"branches": 4, "range_cm-1": [266, 345], "kinetic_energy_percent": {"O": 63, "Co": 24}}, {"branches": 4, "range_cm-1": [436, 494], "kinetic_energy_percent": {"O": 82, "P": 13}}, {"branches": 4, "range_cm-1": [544, 627], "kinetic_energy_percent": {"H": 45, "O": 35, "P": 19}}, {"branches": 1, "range_cm-1": [709, 769], "kinetic_energy_percent": {"H": 90}}, {"branches": 1, "range_cm-1": [791, 816], "kinetic_energy_percent": {"H": 95}}, {"branches": 1, "range_cm-1": [841, 849], "kinetic_energy_percent": {"H": 92}}, {"branches": 1, "range_cm-1": [869, 885], "kinetic_energy_percent": {"H": 96}}, {"branches": 2, "range_cm-1": [980, 999], "kinetic_energy_percent": {"O": 82, "P": 11}}, {"branches": 4, "range_cm-1": [1026, 1038], "kinetic_energy_percent": {"H": 87, "O": 10}}, {"branches": 4, "range_cm-1": [1064, 1162], "kinetic_energy_percent": {"O": 55, "P": 43}}, {"branches": 2, "range_cm-1": [1602, 1617], "kinetic_energy_percent": {"H": 94}}, {"branches": 2, "range_cm-1": [2349, 2363], "kinetic_energy_percent": {"H": 97}}, {"branches": 2, "range_cm-1": [3439, 3470], "kinetic_energy_percent": {"H": 96}}, {"branches": 2, "range_cm-1": [3496, 3548], "kinetic_energy_percent": {"H": 92}}], "zero_point_energy_meV_per_atom": 144.9, "vibrational_free_energy_meV_per_atom": {"50 K": 145, "100 K": 143, "200 K": 133, "298 K": 118, "600 K": 44, "1000 K": -101}, "vibrational_entropy_J_per_K_mol_atoms": {"50 K": 1.8, "100 K": 5.5, "200 K": 12.2, "298 K": 17.5, "600 K": 29.3, "1000 K": 39.7}, "isochoric_heat_capacity_J_per_K_mol_atoms": {"50 K": 3.4, "100 K": 7.6, "200 K": 11.8, "298 K": 14.5, "600 K": 19.0, "1000 K": 21.5}, "isochoric_specific_heat_at_298_K_J_per_g_K": 0.826, "mean_on_site_force_constant_N_per_m": {"K": 43, "Co": 183, "H": 226, "P": 980, "O": 385}, "rms_displacement_along_one_axis_at_298_K_Å": null, "rms_displacement_along_one_axis_at_0_K_Å": null, "rms_displacement_by_axis_at_298_K_Å": null}, "structure": {"cell": {"a": 12.585, "b": 5.318, "c": 7.32, "beta": 115.88}, "sites": [["K", "4i", 0.3373, 0, 0.2134], ["Co", "2a", 0, 0, 0], ["H", "4i", 0.2301, 0, 0.6134], ["H", "8j", 0.0316, 0.1485, 0.3513], ["P", "4i", 0.3505, 0, 0.757], ["O", "4i", 0.0151, 0, 0.7157], ["O", "4i", 0.4223, 0, 0.6343], ["O", "8j", 0.1349, 0.2636, 0.1159]], "relaxed_in": "r²SCAN+U (U = 2.3 eV on Co)", "starting_structure": "a measured one from the Crystallography Open Database"}, "ground_state": {"method": "r²SCAN+U", "program": "dft", "energy_above_hull_meV_per_atom": 45, "magnetic_order": "antiferromagnetic"}, "notes_on_the_results": {"notes": ["The mode of 20 cm⁻¹ at q = (0, 0, 1/2) is within the calculation's noise of zero, and so might be imaginary.", "The zone's boundary is listed only where a wave doubles the cell. The softest mode there has 40% of its kinetic energy on O, 26% on K, 16% on Co and 14% on P, and moves the atoms mostly along b. H moves furthest.", "A mode at Γ or on the zone's boundary is too soft, beside the calculation's noise, to be sure of its frequency or that it's real, so the displacements are unsettled and may be far off, and the sums at 50 to 200 K are less sure than the rest.", "The forces are those of its calculated antiferromagnetic order at 0 K.", "The remaining notes are on the crystal's structure and ground state.", "The lowest calculated mixture of competing phases rests on the fitted energy of Co, with which that metal's compounds are usually off by 0.1 eV for each of its atoms, and seldom by over 0.3. Alloys and other metal-rich compounds of Co are left out in r²SCAN+U, and one of them might lower the mixture."]}, "run_times": {"this_property": ["r²SCAN+U single point, 279 runs (spin-polarised): from 16 s (38 atoms, 32 k-points) to 66 s (76 atoms, 16 k-points) on 16 vCPUs (AMD EPYC), summing to 2.6 h.", "PBEsol+U single point, 3 runs (38 atoms, spin-polarised): from 12 s (30 k-points) to 33 s (96 k-points) on 16 vCPUs (AMD EPYC), summing to 57 s.", "PBEsol+U search for the lowest filling of the orbitals (38 atoms, 8 k-points, spin-polarised, light settings): 67 s on 4 vCPUs (AMD EPYC).", "PBEsol+U relaxation (38 atoms, 30 k-points, spin-polarised, 12 steps): 33 s on 16 vCPUs (AMD EPYC).", "PBEsol+U single point with band energies, 2 runs (38 atoms, 96 k-points, spin-polarised): 36 s (bands at 53 k-points) and 48 s (bands at 91 k-points) on 16 vCPUs (AMD EPYC).", "PBEsol+U DFPT permittivity and Born charges with their ground state (38 atoms, 30 k-points, further k-points of its own for the field's response, spin-polarised): 2.4 min on 16 vCPUs (AMD EPYC).", "phonopy, phonon spectrum and thermal properties from given force constants (19 atoms): 10 s on 4 vCPUs (AMD EPYC).", "phonopy, phonon density of states from given force constants (19 atoms): 5 s on 4 vCPUs (AMD EPYC).", "phonopy, phonon dispersion from given force constants (19 atoms): 2 s on 4 vCPUs (AMD EPYC).", "Together these used 43 vCPU-hours."]}}